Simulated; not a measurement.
{"formula": "Rh2CrGe", "space_group": "I4/mmm", "property": "altermagnetism and spin splitting", "method": {"name": "r²SCAN", "program": "dft", "known_error": "Its classing of a given order agreed with a second analysis for all 137 antiferromagnets in our tests, so it is as sure as the calculated order and structure."}, "notes": ["The remaining notes are on the crystal's structure and ground state.", "r²SCAN can give a metal moments that are too large, or that the real one lacks, and can choose the wrong order."], "values": {"is_altermagnet": false, "largest_spin_moment_within_a_sphere_μB": 2.85}, "structure": {"cell": {"a": 3.938, "c": 7.015}, "sites": [["Rh", "4d", 0, 0.5, 0.25], ["Cr", "2a", 0, 0, 0], ["Ge", "2b", 0, 0, 0.5]], "relaxed_in": "r²SCAN", "starting_structure": "a calculated one from the Alexandria database"}, "ground_state": {"method": "r²SCAN", "program": "dft", "energy_above_hull_meV_per_atom": 0, "magnetic_order": "antiferromagnetic"}, "notes_on_the_results": {"notes": ["In the calculated order, spins are parallel out to 3.94 Å, and opposed in all of the Cr–Cr pairs at 4.48 Å and in none at 5.57 Å. The real crystal's pattern can be another.", "It isn't an altermagnet, since a translation takes one spin's atoms to the other's, which makes the two spins' bands the same at every k-point. None of the orders that were searched is one."]}}